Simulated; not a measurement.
{"property": "segregation of a dopant, solute or vacancy to a planar fault", "host": "Os", "host_structure": "hcp", "fault": "I2 stacking fault on (0 0 0 1)", "guest": "In on a site of Os", "series": ["Guests on sites of Os at the I2 stacking fault on (0 0 0 1) in hcp Os"], "definition": "A segregation energy is that of the cell with the guest at a site, less that with it at the reference, 11.9 Å from the fault's middle. A negative one means that the fault binds the guest.", "method": "r²SCAN, with plane waves and PAW, in a fixed periodic cell of 144 sites, in which the faults lie 26 Å apart and the guest 9.5 Å from its images. The learned potential PET-MAD, which knows no charge, relaxed 15 starts, with the guest or its neighbours pushed off each site. r²SCAN relaxed every atom, from each ideal site, keeping each start's symmetry. The plane waves faded out smoothly about a cutoff of 540 eV, with Gaussian smearing of 0.2 eV, and energies are taken to zero width. It was relaxed on 4×4×1 k-points, and its energy is on 7×7×2. The DFT code's search for lower electronic states ran on each final structure, on the coarser mesh, and included magnetic ones. PBEsol and RPBE repeated the main sites as single points on r²SCAN's structures, at 330 and 330 eV. The structures were scaled by 0.997 for PBEsol and 1.010 for RPBE, which brings the pure host to that functional's own volume. There is no spin–orbit coupling, and no vibration or temperature. Neighbours are listed out to 3.26 Å, or to 1.22 times the nearest one's distance if that is more.", "known_errors": "No segregation energy has been checked directly. The changes that they imply in an intrinsic fault's energy missed their check against four measured alloys of Cu and Ag, with 5 to 10% of solute: all fell, as measured, but the median error was 75% (8 mJ/m²), and the three of Cu fell too far. Wider or longer cells, or denser k-meshes, moved the energies of ten substitutional solutes in nonmagnetic elemental metals by 0.005 eV (5%) on average, and at most by 0.02. Larger cells weren't tried in compounds. A search with three times the starts and no symmetry changed one of 13 cases drawn at random, none of them an interstitial, by over 0.01 eV. That was Ni in TiN, by 0.06, which can leave its site in several directions. A metal's expansion is an estimate, corrected by the finer mesh's stress and a guessed stiffness, and can differ by 0.05 Å from its relaxed structure's.", "doubts": ["Some of these results are doubtful; see the notes after them."], "segregation_energy_on_the_site_nearest_the_fault's_middle_eV": {"r2SCAN": -1.014, "PBEsol": -0.934, "RPBE": -0.949}, "agreement": "The methods agree on the sign. They span 0.08, or 8% of their mean size.", "sites": [{"height_ang": -1.13, "segregation_energy_eV": {"r2SCAN": -1.014, "PBEsol": -0.934, "RPBE": -0.949}, "r2SCAN": {"without_the_guest": {"stacking": "cubic", "neighbours_ang": "3 Os at 2.678, 6 Os at 2.738, 3 Os at 2.753", "bader_charge_e": -0.02}, "neighbours_ang": "6 Os at 2.792, 6 Os at 2.841", "move_off_the_site_ang": 0.08, "bader_charge_e": 0.74, "segregation_on_the_coarser_mesh_eV": -1.042}}, {"height_ang": -3.29, "segregation_energy_eV": {"r2SCAN": -0.259, "PBEsol": -0.228, "RPBE": -0.238}, "r2SCAN": {"without_the_guest": {"stacking": "hexagonal", "neighbours_ang": "3 Os at 2.661, 3 Os at 2.678, 6 Os at 2.738", "bader_charge_e": 0.02}, "neighbours_ang": "3 Os at 2.770, 9 Os at 2.783", "move_off_the_site_ang": 0.06, "bader_charge_e": 0.76, "segregation_on_the_coarser_mesh_eV": -0.27}}, {"height_ang": -5.43, "segregation_energy_eV": {"r2SCAN": 0.122}, "r2SCAN": {"without_the_guest": {"stacking": "hexagonal", "neighbours_ang": "3 Os at 2.661, 3 Os at 2.684, 6 Os at 2.738", "bader_charge_e": 0.0}, "neighbours_ang": "3 Os at 2.745, 3 Os at 2.750, 6 Os at 2.790", "move_off_the_site_ang": 0.02, "bader_charge_e": 0.77, "segregation_on_the_coarser_mesh_eV": 0.108}}, {"height_ang": -9.76, "segregation_energy_eV": {"r2SCAN": -0.072}, "r2SCAN": {"without_the_guest": {"stacking": "hexagonal", "neighbours_ang": "6 Os at 2.675, 6 Os at 2.738", "bader_charge_e": 0.0}, "neighbours_ang": "6 Os at 2.755, 6 Os at 2.789", "move_off_the_site_ang": 0.01, "bader_charge_e": 0.77, "segregation_on_the_coarser_mesh_eV": -0.067}}, {"height_ang": -11.91, "role": "the reference", "stands_at_eV": 0.0, "r2SCAN": {"without_the_guest": {"stacking": "hexagonal", "neighbours_ang": "3 Os at 2.673, 3 Os at 2.678, 6 Os at 2.738", "bader_charge_e": 0.0}, "neighbours_ang": "5 Os at 2.752, 1 Os at 2.755, 6 Os at 2.790", "move_off_the_site_ang": 0.0, "bader_charge_e": 0.77}}], "change_in_the_fault's_energy_for_each_percent_of_those_sites_mJ_per_m2": {"about": "It's an estimate for dilute guests spread at random, with no segregation. One part sums the energies on the 6 atomic planes of Os nearest the fault, and is uncertain by about 10.7, from the reference alone. The other is from the fault's own stress, as each per cent changes the lattice by +0.119%, taken as alike along all axes.", "r2SCAN": -50.6, "its_parts": {"from_the_sites": -56.8, "from_the_lattice": 6.1}}, "relaxation_volume_at_the_reference_from_the_cell's_pressure_r2SCAN_ang3": 5.0, "clean_fault_r2SCAN": {"energy_mJ_per_m2": 810, "expansion_along_the_normal_ang": 0.08, "volume_for_each_site_ang3": 14.06}, "perfect_crystal_r2SCAN": {"space_group": "P6_3/mmc (194)", "unstrained_cell_to_which_the_indices_refer": {"a_ang": 2.738, "b_ang": 2.738, "c_ang": 4.318, "alpha": 90.0, "beta": 90.0, "gamma": 120.0}, "bulk_modulus_at_fixed_shape_and_sites_GPa": 427}, "structures_r2SCAN": {"about": "The atoms are those nearest the guest, in Å from it, with z along the fault's normal.", "cell_ang": [[8.214, -4.743, 0.0], [0.0, 9.485, 0.0], [-1.369, -0.79, 25.987]], "at_a_height_of_-1.13_ang": ["In 0.000 0.000 0.000", "Os 0.003 -1.652 2.249", "Os -1.429 0.828 2.249", "Os -1.383 -0.799 -2.291", "Os 1.436 0.829 2.247", "Os 0.002 1.600 -2.290", "Os 1.387 -0.798 -2.290", "Os 1.403 2.468 -0.064", "Os 2.839 -0.019 -0.064", "Os 1.435 -2.450 -0.066", "Os -1.404 2.468 -0.066", "Os -1.439 -2.451 -0.066", "Os -2.842 -0.020 -0.066", "Os -2.710 -1.565 2.164", "Os 2.716 -1.567 2.162", "Os 0.001 3.136 2.162", "Os 0.001 -3.140 -2.231", "Os -2.719 1.571 -2.231", "Os 2.723 1.572 -2.232", "Os 0.001 0.000 -4.391", "Os 0.000 1.583 4.349", "Os 1.371 -0.791 4.349", "Os -1.371 -0.791 4.350", "Os -1.336 -3.930 2.187", "Os -4.072 0.808 2.187", "Os 1.347 -3.933 2.184", "Os -2.732 3.133 2.184", "Os 4.104 2.370 -0.084", "Os -0.003 4.743 -0.083", "Os 4.106 -2.374 -0.083"], "at_the_reference": ["In 0.000 0.000 0.000", "Os 1.395 0.805 2.229", "Os -0.001 -1.612 2.230", "Os -1.396 0.805 2.230", "Os 0.000 -1.608 -2.236", "Os -1.393 0.804 -2.236", "Os 1.395 0.805 -2.235", "Os 1.390 2.420 -0.002", "Os 2.790 -0.007 -0.002", "Os -1.401 -2.413 -0.001", "Os 1.401 -2.413 -0.001", "Os -2.790 -0.007 -0.001", "Os -1.389 2.420 -0.001", "Os 2.731 -1.577 2.154", "Os -0.001 3.153 2.154", "Os -2.732 -1.577 2.154", "Os -2.730 -1.576 -2.163", "Os 2.731 -1.577 -2.162", "Os 0.000 3.153 -2.162", "Os 0.000 0.000 4.314", "Os 0.002 0.001 -4.320", "Os 1.365 -3.955 2.168", "Os -2.743 3.160 2.168", "Os -1.367 -3.956 2.169", "Os -4.109 0.794 2.169", "Os 1.368 -3.955 -2.176", "Os -2.741 3.162 -2.176", "Os 2.742 3.163 -2.176", "Os 4.110 0.794 -2.176", "Os 4.106 2.371 -0.001"]}, "notes_on_the_results": {"doubts": ["The two farthest sites differ by 0.072 eV, or 7% of the largest energy near the fault, so the reference is that uncertain."]}, "run_times": ["r²SCAN relaxation of the perfect crystal, in the DFT code (2 atoms): 24 s on 8 vCPUs (AMD EPYC).", "r²SCAN relaxation of a fault, with single points of it and of the perfect crystal, in the DFT code (12 atoms): 602 s on 16 vCPUs (AMD EPYC 9755).", "a search of a guest's sites and forms on the learned potential PET-MAD (144 atoms): 78 s on 16 vCPUs (AMD EPYC).", "r²SCAN runs of the wide cell without a guest, in the DFT code, 2 runs (144 atoms): 406 to 1,464 s each on 16 vCPUs (AMD EPYC 9755, Intel Xeon Platinum 8259CL).", "r²SCAN relaxation and single point of a guest at one site, in the DFT code, 5 runs (144 atoms): 4,262 to 12,278 s each on 16 vCPUs (AMD EPYC, Intel Xeon, Intel Xeon 6975P-C).", "PBEsol search for the perfect crystal's volume, in the DFT code (2 atoms): 12 s on 8 vCPUs (AMD EPYC).", "PBEsol single points on r²SCAN's structures, in the DFT code, 3 runs (144 atoms): 1,109 to 2,410 s each on 16 vCPUs (AMD EPYC 9755, Intel Xeon).", "RPBE search for the perfect crystal's volume, in the DFT code (2 atoms): 15 s on 8 vCPUs (AMD EPYC).", "RPBE single points on r²SCAN's structures, in the DFT code, 3 runs (144 atoms): 1,855 to 4,168 s each on 16 vCPUs (Intel Xeon)."]}